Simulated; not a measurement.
{"material": "Ba(110) on ScB₂(10−11) (aluminium diboride structure)", "family": "metal films on borides", "design": {"metal": "Ba(110)", "substrate": "ScB2(10-11)"}, "interface": "Ba(110) on ScB₂(10−11) (aluminium diboride structure)", "metal_structure": "bcc", "model": "A clean film on a clean face, at 0 K. It is strained to a common cell with at least six of its atoms to a layer, and never to a smaller one or a multiple of that, even where the two lattices match, so it usually meets the face at many different sites. The work of adhesion is the work to part them, or twice the metal's surface energy if that is less. The contact angle follows from it by the Young–Dupré equation.", "method": "r²SCAN+rVV10 with PAW at 450 eV, in the DFT code. The learned potential PET-MAD searched for the face's reconstruction and the film's placing, and DFT relaxed the lowest that it found, with the ceramic's lower half held and the film's outer layers rigid. There is no dipole correction. Each material's crystal and surface energy, and an insulator's band edges, were calculated once beforehand, and aren't among this design's timed runs.", "check_against_measurements": {"summary": "The work of adhesion was compared with published wetting, mostly read at second hand (Samsonov 1973, Passerone 2006 and 2007, and others). Nearly all is of liquid drops, whose works were divided by 0.78, the median ratio of the liquids' measured tensions to the calculated surface energies. On 18 pairs, changes were 1.21 J/m² off, against 1.36 for predicting none. All 18 were calculated to wet fully, though 13 were measured at over 90°, perhaps on oxidised faces. Each value is then twice the metal's surface energy, whatever the substrate. With one disputed pair, Cu on TiB₂, the method is no better than predicting no change. The height is unchecked. Those pairs are all on TiB₂, ZrB₂ and HfB₂, so the other borides are unchecked, as are films of Sb, Bi and compounds.", "properties": {"work of adhesion": {"bar": "missed, with an error in a change of 1.21 J/m² where at most 0.45 was allowed, and 55% of signs right where 80% were needed", "least_change_taken_as_resolved": "1.3 J/m²"}}}, "caution": "Some of these results are doubtful; see the notes after them.", "work_of_adhesion_J_per_m2": 0.8, "work_to_part_J_per_m2": 1.59, "work_to_part_before_sides_relax_J_per_m2": 1.83, "work_to_part_by_PET_MAD_J_per_m2": 1.48, "given_back_as_sides_relax_J_per_m2": {"film": 0.18, "ceramic": 0.06}, "contact_angle_degrees": 0, "metal_surface_energy_J_per_m2": 0.4, "ceramic_surface_energy_mean_of_both_faces_J_per_m2": 2.68, "first_layer_above_highest_ceramic_atom_angstrom": 2.6, "first_layer_to_nearest_ceramic_atom": {"Ba–B": {"least_angstrom": 2.8, "mean_angstrom": 2.9, "film_atoms": 6, "film_atoms_near_the_least": 6, "near_means_within_angstrom": 0.35}, "Ba–Sc": {"least_angstrom": 3.59, "mean_angstrom": 3.64, "film_atoms": 6, "film_atoms_near_the_least": 6, "near_means_within_angstrom": 0.35}}, "in_the_top_angstrom_of_a_cell_of_the_bare_face": "2 B and 1 Sc", "area_angstrom2": 111.7, "film_principal_strains": [0.0249, 0.0235], "angle_as_laid_between_film_shortest_in_plane_bond_and_face_shortest_repeat_degrees": 19.5, "k_mesh": [3, 2, 1], "crystals": ["ScB₂ is indexed in P6/mmm, with a = 3.139 Å, c = 3.518 Å, as DFT relaxed it. It started from the Crystallography Open Database's entry 1510831, which PET-MAD relaxed first."], "structure_relaxed_by_PET_MAD": {"cell_angstrom": [[-8.385, -2.96, 0.0], [4.181, -11.841, 0.0], [0.0, 0.0, 31.386]], "elements": ["B", "B", "B", "B", "B", "B", "B", "B", "Sc", "Sc", "Sc", "Sc", "Sc", "Sc", "Sc", "Sc", "B", "B", "B", "B", "B", "B", "B", "B", "B", "B", "B", "B", "B", "B", "B", "B", "Sc", "Sc", "Sc", "Sc", "Sc", "Sc", "Sc", "Sc", "B", "B", "B", "B", "B", "B", "B", "B", "B", "B", "B", "B", "B", "B", "B", "B", "Sc", "Sc", "Sc", "Sc", "Sc", "Sc", "Sc", "Sc", "B", "B", "B", "B", "B", "B", "B", "B", "B", "B", "B", "B", "B", "B", "B", "B", "Sc", "Sc", "Sc", "Sc", "Sc", "Sc", "Sc", "Sc", "B", "B", "B", "B", "B", "B", "B", "B", "Ba", "Ba", "Ba", "Ba", "Ba", "Ba", "Ba", "Ba", "Ba", "Ba", "Ba", "Ba", "Ba", "Ba", "Ba", "Ba", "Ba", "Ba", "Ba", "Ba", "Ba", "Ba", "Ba", "Ba"], "positions_angstrom": [[-4.526, -11.584, 5.5], [-0.856, -8.624, 5.5], [-5.571, -8.624, 5.5], [-1.901, -5.664, 5.5], [-6.616, -5.664, 5.5], [-2.946, -2.703, 5.5], [-3.48, -14.545, 5.5], [0.189, -11.584, 5.5], [-2.116, -10.734, 5.573], [1.554, -7.773, 5.573], [-3.161, -7.773, 5.573], [0.509, -4.813, 5.573], [-4.206, -4.813, 5.573], [-0.536, -1.853, 5.573], [-1.07, -13.694, 5.573], [2.599, -10.734, 5.573], [-4.504, -9.912, 5.987], [-0.834, -6.952, 5.987], [-5.549, -6.952, 5.987], [-1.879, -3.991, 5.987], [-6.594, -3.991, 5.987], [1.256, -12.872, 5.987], [-3.458, -12.872, 5.987], [0.211, -9.912, 5.987], [-3.388, -9.518, 7.416], [0.282, -6.558, 7.416], [-4.433, -6.558, 7.416], [-0.763, -3.598, 7.416], [-5.478, -3.598, 7.416], [2.372, -12.479, 7.416], [-2.343, -12.479, 7.416], [1.327, -9.518, 7.416], [-4.734, -11.659, 7.844], [-1.065, -8.699, 7.844], [-5.78, -8.699, 7.844], [-2.11, -5.739, 7.844], [-6.825, -5.739, 7.844], [-3.155, -2.778, 7.844], [-3.689, -14.62, 7.844], [-0.02, -11.659, 7.844], [-2.381, -10.828, 8.146], [1.289, -7.868, 8.146], [-3.426, -7.868, 8.146], [0.244, -4.908, 8.146], [-4.471, -4.908, 8.146], [-0.801, -1.948, 8.146], [-5.516, -1.948, 8.146], [2.334, -10.828, 8.146], [-1.354, -10.467, 9.624], [2.312, -7.506, 9.613], [-2.402, -7.508, 9.616], [1.271, -4.545, 9.62], [-3.449, -4.546, 9.609], [0.226, -1.585, 9.621], [-4.49, -1.585, 9.62], [3.357, -10.469, 9.613], [-3.714, -9.633, 9.923], [-0.046, -6.675, 9.929], [-4.77, -6.676, 9.952], [-1.086, -3.71, 9.907], [-5.81, -3.715, 9.939], [-2.139, -0.752, 9.937], [-2.665, -12.594, 9.915], [0.989, -9.638, 9.958], [-5.051, -11.773, 10.324], [-1.374, -8.813, 10.338], [-6.09, -8.806, 10.33], [-2.426, -5.852, 10.322], [-7.133, -5.85, 10.34], [-3.47, -2.887, 10.323], [-4.003, -14.733, 10.328], [-0.331, -11.769, 10.342], [-3.965, -11.394, 11.797], [-0.321, -8.435, 11.847], [-5.029, -8.439, 11.84], [-1.344, -5.461, 11.802], [-6.076, -5.476, 11.853], [-2.386, -2.515, 11.812], [-2.929, -14.344, 11.827], [0.729, -11.398, 11.859], [-1.644, -10.566, 12.159], [2.03, -7.608, 12.084], [-2.693, -7.591, 12.101], [0.989, -4.649, 12.148], [-3.722, -4.64, 12.068], [-0.056, -1.665, 12.14], [-0.582, -13.539, 12.134], [3.076, -10.56, 12.085], [-3.964, -9.733, 12.321], [-0.305, -6.754, 12.332], [-5.036, -6.782, 12.419], [-1.336, -3.8, 12.277], [-6.071, -3.797, 12.362], [1.789, -12.699, 12.351], [-2.921, -12.682, 12.299], [0.718, -9.731, 12.432], [-3.07, -13.163, 15.018], [-7.279, -14.558, 14.948], [-5.82, -18.494, 14.975], [-0.547, -20.825, 14.9], [-1.562, -17.014, 14.882], [-4.558, -22.787, 14.877], [-1.998, -10.455, 18.693], [-6.178, -11.888, 18.687], [-4.139, -15.788, 18.692], [-0.953, -19.022, 18.976], [-8.321, -17.297, 18.683], [-5.138, -20.52, 18.95], [-2.895, -13.152, 22.345], [-7.088, -14.632, 22.345], [-4.296, -18.086, 22.345], [-1.506, -21.54, 22.345], [-0.104, -16.606, 22.345], [-5.698, -23.02, 22.345], [-2.194, -10.685, 25.886], [-6.387, -12.165, 25.886], [-3.596, -15.619, 25.886], [-0.805, -19.073, 25.886], [-7.788, -17.099, 25.886], [-4.997, -20.553, 25.886]]}, "structure_relaxed_by_DFT": {"cell_angstrom": [[-8.385, -2.96, 0.0], [4.181, -11.841, 0.0], [0.0, 0.0, 31.386]], "elements": ["B", "B", "B", "B", "B", "B", "B", "B", "Sc", "Sc", "Sc", "Sc", "Sc", "Sc", "Sc", "Sc", "B", "B", "B", "B", "B", "B", "B", "B", "B", "B", "B", "B", "B", "B", "B", "B", "Sc", "Sc", "Sc", "Sc", "Sc", "Sc", "Sc", "Sc", "B", "B", "B", "B", "B", "B", "B", "B", "B", "B", "B", "B", "B", "B", "B", "B", "Sc", "Sc", "Sc", "Sc", "Sc", "Sc", "Sc", "Sc", "B", "B", "B", "B", "B", "B", "B", "B", "B", "B", "B", "B", "B", "B", "B", "B", "Sc", "Sc", "Sc", "Sc", "Sc", "Sc", "Sc", "Sc", "B", "B", "B", "B", "B", "B", "B", "B", "Ba", "Ba", "Ba", "Ba", "Ba", "Ba", "Ba", "Ba", "Ba", "Ba", "Ba", "Ba", "Ba", "Ba", "Ba", "Ba", "Ba", "Ba", "Ba", "Ba", "Ba", "Ba", "Ba", "Ba"], "positions_angstrom": [[-4.526, -11.584, 5.5], [-0.856, -8.624, 5.5], [-5.571, -8.624, 5.5], [-1.901, -5.664, 5.5], [-6.616, -5.664, 5.5], [-2.946, -2.703, 5.5], [-3.48, -14.545, 5.5], [0.189, -11.584, 5.5], [-2.116, -10.734, 5.573], [1.554, -7.773, 5.573], [-3.161, -7.773, 5.573], [0.509, -4.813, 5.573], [-4.206, -4.813, 5.573], [-0.536, -1.853, 5.573], [-1.07, -13.694, 5.573], [2.599, -10.734, 5.573], [-4.504, -9.912, 5.987], [-0.834, -6.952, 5.987], [-5.549, -6.952, 5.987], [-1.879, -3.991, 5.987], [-6.594, -3.991, 5.987], [1.256, -12.872, 5.987], [-3.458, -12.872, 5.987], [0.211, -9.912, 5.987], [-3.388, -9.518, 7.416], [0.282, -6.558, 7.416], [-4.433, -6.558, 7.416], [-0.763, -3.598, 7.416], [-5.478, -3.598, 7.416], [2.372, -12.479, 7.416], [-2.343, -12.479, 7.416], [1.327, -9.518, 7.416], [-4.734, -11.659, 7.844], [-1.065, -8.699, 7.844], [-5.78, -8.699, 7.844], [-2.11, -5.739, 7.844], [-6.825, -5.739, 7.844], [-3.155, -2.778, 7.844], [-3.689, -14.62, 7.844], [-0.02, -11.659, 7.844], [-2.381, -10.828, 8.146], [1.289, -7.868, 8.146], [-3.426, -7.868, 8.146], [0.244, -4.908, 8.146], [-4.471, -4.908, 8.146], [-0.801, -1.948, 8.146], [-5.516, -1.948, 8.146], [2.334, -10.828, 8.146], [-1.344, -10.463, 9.61], [2.318, -7.503, 9.602], [-2.394, -7.505, 9.602], [1.28, -4.541, 9.608], [-3.444, -4.544, 9.602], [0.235, -1.582, 9.605], [-4.481, -1.58, 9.606], [3.362, -10.466, 9.601], [-3.7, -9.629, 9.886], [-0.03, -6.67, 9.89], [-4.75, -6.67, 9.923], [-1.074, -3.707, 9.871], [-5.793, -3.709, 9.908], [-2.123, -0.748, 9.904], [-2.654, -12.589, 9.874], [1.009, -9.632, 9.926], [-5.04, -11.766, 10.32], [-1.374, -8.809, 10.329], [-6.089, -8.807, 10.327], [-2.415, -5.846, 10.321], [-7.132, -5.846, 10.333], [-3.463, -2.884, 10.326], [-3.997, -14.729, 10.324], [-0.329, -11.769, 10.335], [-3.939, -11.379, 11.733], [-0.294, -8.422, 11.764], [-5.002, -8.43, 11.757], [-1.313, -5.453, 11.736], [-6.055, -5.462, 11.777], [-2.359, -2.503, 11.75], [-2.903, -14.333, 11.745], [0.751, -11.391, 11.78], [-1.634, -10.561, 12.159], [2.05, -7.616, 12.097], [-2.676, -7.584, 12.105], [1.0, -4.646, 12.149], [-3.705, -4.64, 12.08], [-0.045, -1.661, 12.141], [-0.57, -13.535, 12.138], [3.088, -10.553, 12.087], [-3.929, -9.712, 12.265], [-0.264, -6.745, 12.276], [-5.012, -6.771, 12.355], [-1.282, -3.782, 12.226], [-6.047, -3.786, 12.319], [1.82, -12.685, 12.31], [-2.878, -12.666, 12.231], [0.737, -9.721, 12.361], [-3.066, -13.263, 14.999], [-7.296, -14.48, 14.974], [-5.904, -18.39, 14.989], [-0.556, -20.828, 14.93], [-1.606, -17.081, 14.94], [-4.59, -22.727, 14.922], [-2.055, -10.51, 18.681], [-6.215, -11.984, 18.706], [-4.047, -15.766, 18.701], [-0.897, -19.028, 18.881], [-8.248, -17.241, 18.682], [-5.087, -20.532, 18.8], [-2.928, -13.148, 22.308], [-7.12, -14.628, 22.308], [-4.329, -18.082, 22.308], [-1.538, -21.536, 22.308], [-0.137, -16.602, 22.308], [-5.731, -23.016, 22.308], [-2.227, -10.681, 25.85], [-6.42, -12.162, 25.85], [-3.629, -15.615, 25.85], [-0.838, -19.069, 25.85], [-7.821, -17.095, 25.85], [-5.03, -20.549, 25.85]]}, "work_of_adhesion_is_capped": "The calculated work to part is larger than the metal's own work of cohesion, so the work of adhesion is the latter. The work to part is the interface's, and a margin of under about 0.1 J/m² doesn't settle which would break first.", "notes_on_the_results": {"warnings": ["The first layer's atoms have moved sideways against one another by 1.1 Å in rms, so that layer has turned or rearranged under the rest of the film, and the results are for that structure. In PET-MAD this placing takes 1.48 J/m² to part, against a median of 1.47 for all 16."]}, "run_times": ["search of a film's placings with PET-MAD (120 atoms): 111 s on 16 vCPUs (AMD EPYC).", "r²SCAN+rVV10 relaxation of a slab, 5 runs (24 to 120 atoms): 30 to 441 s each on 16 vCPUs (AMD EPYC, Intel Xeon)."]}